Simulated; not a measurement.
{"formula": "Li2VPN4", "space_group": "I-4", "property": "spin–orbit splittings at the band edges", "method": {"name": "r²SCAN with spin–orbit coupling", "program": "dft", "known_error": "In our tests on 11 semiconductors with no atom heavier than tellurium, r²SCAN's split-off energies were typically 5% under the measured ones (in Carrier and Wei, arXiv:cond-mat/0403409), while its gaps are usually too narrow, and its spin splittings have had only one test against measurement (Sakano et al., arXiv:1205.3005)."}, "notes": ["The bands, and so the gap, were made self-consistent with spin–orbit coupling, with no atom moved.", "Coordinates of k are in the reciprocal axes of the conventional cell.", "The remaining notes are on the crystal's structure and ground state.", "The gap in r²SCAN is typically 20 to 30% too narrow, by our tests."], "structure": {"cell": {"a": 4.576, "c": 7.958}, "sites": [["Li", "2a", 0, 0, 0], ["Li", "2c", 0, 0.5, 0.25], ["V", "2b", 0, 0, 0.5], ["P", "2d", 0, 0.5, 0.75], ["N", "8g", 0.1776, 0.2669, 0.6305]], "relaxed_in": "r²SCAN", "starting_structure": "a calculated one from the Alexandria database"}, "values": {"r²SCAN_gap_without_the_coupling_eV": 1.93, "r²SCAN_gap_with_the_coupling_eV": 1.93, "valence_top_at": "near k = (0.58, 0.04, 0)", "conduction_bottom_at": "zone-boundary point k = (0, 0, 1)", "valence_spin_splitting_meV": 9, "conduction_spin_splitting_meV": 0, "conduction_spin_splitting_coefficient_α_eV_Å": "under 0.05"}, "ground_state": {"method": "r²SCAN", "program": "dft", "energy_above_hull_meV_per_atom": 40, "magnetic_order": "none"}, "notes_on_the_results": {"notes": ["Without the coupling, neither edge is a threefold level that lies clear of the other bands, so no split-off energy is given.", "Spins at the valence edge: the band's two branches lie 9.4 meV apart. The edge is a valley away from the k-points at which time reversal makes them meet, so it has no linear coefficient.", "Spins at the conduction edge: the band's two branches lie within 1 meV of each other. Near the zone-boundary point k = (0, 0, 1) they have no splitting that is linear in k, or one with a coefficient under 0.05 eV Å. The fit gives about 0.006, which is too small to be resolved here."]}, "run_times": {"this_property": ["r²SCAN+SOC single point with band energies (8 atoms, 5×5×5 k-mesh, with a search for the band edges over many further k-points): 9 s on 16 vCPUs (Intel Xeon)."]}}